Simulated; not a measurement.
{"material": "amorphous SiO₂/largely crystalline HfO₂ with an oxide layer of 75% Ce and 25% V", "family": "dipole layers between amorphous silica and largely crystalline hafnia", "design": {"dopant": "V", "codopant": "Ce", "share": 75}, "added_cations_1e14_per_cm2": {"Ce": 5.44, "V": 1.81}, "method": "Learned potentials made this structure. NEP89 quenched the two films, and PET-MAD relaxed them, and then, with every mass set to 25 u, melted the middle of the stack at 5000 K, held it at 3200 K for 4.5 ps, cooled it to 1400 K in 9 ps and then to 100 K, and relaxed it. r²SCAN at 500 eV (PAW, Γ point, dipole correction) then relaxed it for up to 12 steps, towards 0.12 eV/Å. Atoms tagged 0 stayed where the potentials put them, and those tagged 2 moved as one body. The undoped stacks' and crystalline oxides' values were calculated beforehand in the DFT code, with the same PAW files. A threshold shift is the vacuum step of a blank, which is the same stack with a layer of HfO₂, less this stack's.", "check_against_measurements": "This method missed its check: for six elements, differences between mean shifts were 0.32 V off, where 0.25 was allowed and predicting no change gives 0.44. That supports a large change's direction, and not its size. The other quantities are unchecked. No measured shift was compared for Ce. No measured shift was compared for V.", "limits": "There is no silicon channel, gate metal or fixed charge, and the layer was put at the interface by hand. The potentials have no explicit long-range electrostatics. PET-MAD's energies favour large dipoles more than r²SCAN's do, so it probably exaggerates differences between layers. The slab's free faces can set its gap. The melt's height is fixed by an assumed volume for each oxide, which the added thickness mostly repeats.", "note": "This is one small glass. Its step scatters from glass to glass by 0.6 to 1.2 V, depending on the layer, so only the mean of many is a prediction. A state's shares are as the DFT code divides it among the atoms, and another division would give other shares.", "zero_of_the_shifts": "The blank only adds HfO₂ to HfO₂, which should shift nothing, yet its vacuum step lies 0.26 ± 0.05 V from that of the stack with no layer, for an unknown cause. So the zero of these shifts is unsure by about that much, and those from the blank were mostly more negative than the measured ones.", "threshold_shift_of_all_cells_V": {"mean": -0.461, "standard_error": 0.061, "cells": 122, "mean_from_the_stack_with_no_layer": -0.198}, "r2SCAN": {"vacuum_step_hafnia_less_silica_eV": -1.163, "slab_gap_eV": 1.077, "highest_filled_state_shares": {"Si": 0.0, "O": 0.95, "Hf": 0.05, "Ce": 0.0, "V": 0.0}, "lowest_empty_state_shares": {"Si": 0.0, "O": 0.04, "Hf": 0.0, "Ce": 0.96, "V": 0.0}, "threshold_shift_V": -0.979, "largest_force_left_eV_per_angstrom": 0.109, "dopants": {"Ce": {"effective_coordination_number": 4.86, "oxygen_bond_angstrom": 2.224, "share_of_its_oxygens_on_Si": 0.48, "share_of_its_oxygens_on_Hf": 0.55}, "V": {"effective_coordination_number": 3.88, "oxygen_bond_angstrom": 1.71, "share_of_its_oxygens_on_Si": 0.12, "share_of_its_oxygens_on_Hf": 0.62}}, "Si_O_Si_bridges": 39, "oxygens_on_one_Si": 18, "O_O_bonds": 0}, "structure_from_the_learned_potentials": {"cell_angstrom": [10.5, 10.5, 30.0], "elements": "Si Si O O O Si O Si Si O O Si O O Si O O O O O O Si O O Si Si Si Si O O O Si O O O O Si O Si O O O O O Si O O O Si O O Si O Si O O Si O O O Si O Si O O O O O Si O Si O Hf O Hf O O O O O O O O O Hf Hf Hf Hf O O O O O O O Hf Hf Hf O O O O O Hf Hf O O O O Hf O Hf O O O Hf O Hf Hf O Hf O O Hf O O O O Hf Hf Hf O Hf O O O O O Hf O Hf O O O O O O Ce O V O O O Ce V O Ce Ce O O O O O O Ce O Ce O O", "tags": "1101001110111000010010110100001001100010000000110111110001011111001110111111111111212121212221121122212222212222121221221212122121211121211112221111111111111111111111111", "positions_angstrom": [[7.874, 6.358, 12.236], [5.738, 7.563, 9.64], [6.332, 1.3, 5.341], [2.572, 0.912, 14.886], [5.314, 8.679, 8.549], [4.929, 1.329, 6.195], [4.342, 2.096, 12.56], [7.822, 3.6, 10.685], [3.894, 0.451, 15.795], [9.841, 3.925, 7.068], [6.498, 2.704, 10.941], [9.615, 9.809, 12.968], [0.199, 4.81, 11.055], [1.359, 10.039, 5.588], [8.41, 9.022, 7.535], [3.289, 8.158, 5.768], [5.456, 6.79, 6.564], [7.587, 4.896, 11.611], [3.045, 9.826, 7.781], [9.927, 9.384, 7.106], [4.538, 6.613, 10.147], [8.284, 3.799, 7.53], [8.369, 7.24, 10.962], [5.212, 7.255, 16.752], [10.483, 0.13, 6.233], [1.095, 8.458, 11.56], [7.74, 1.018, 6.116], [6.879, 6.454, 7.259], [4.402, 2.863, 6.275], [0.426, 1.409, 7.103], [1.309, 2.434, 11.541], [3.821, 6.833, 6.547], [3.861, 0.31, 5.505], [10.208, 8.629, 16.379], [4.739, 1.832, 15.979], [8.003, 7.577, 6.93], [0.567, 2.962, 7.494], [3.082, 6.84, 8.025], [0.183, 3.207, 10.669], [7.867, 2.301, 7.102], [8.279, 9.181, 9.127], [9.19, 0.723, 5.362], [6.716, 6.516, 8.878], [3.444, 5.372, 5.921], [4.472, 10.071, 8.554], [1.948, 3.514, 6.92], [6.248, 0.363, 12.017], [4.392, 10.377, 10.175], [2.856, 9.693, 6.15], [7.564, 7.23, 15.73], [9.168, 2.756, 11.088], [3.493, 5.776, 9.244], [6.166, 8.514, 10.86], [7.552, 1.854, 17.43], [8.104, 3.951, 9.122], [0.556, 2.949, 9.112], [3.469, 4.04, 6.87], [0.23, 8.605, 12.977], [7.447, 10.14, 6.897], [1.84, 7.056, 11.715], [5.936, 1.937, 12.273], [4.367, 9.148, 12.687], [1.585, 5.464, 11.599], [1.936, 9.812, 11.468], [3.98, 4.497, 8.375], [5.157, 0.792, 7.728], [2.564, 5.078, 10.358], [0.089, 8.363, 10.28], [5.248, 9.712, 11.464], [7.414, 4.981, 6.834], [8.99, 8.626, 10.461], [9.058, 6.362, 13.308], [7.707, 1.966, 20.373], [9.924, 3.534, 14.178], [7.648, 9.166, 20.478], [7.733, 8.526, 18.606], [1.044, 3.18, 18.231], [10.275, 0.755, 13.255], [4.368, 9.909, 19.459], [8.9, 5.986, 17.974], [5.841, 2.792, 20.996], [6.786, 2.43, 13.601], [2.411, 9.646, 24.65], [2.384, 0.374, 20.6], [2.408, 2.962, 23.125], [2.483, 9.668, 18.928], [5.908, 8.211, 23.13], [9.31, 7.508, 14.924], [4.159, 6.807, 22.644], [9.331, 8.03, 21.034], [9.41, 9.642, 24.655], [7.658, 9.329, 22.838], [2.408, 1.586, 24.597], [9.581, 2.796, 20.938], [6.55, 6.984, 12.977], [4.161, 0.296, 24.222], [2.484, 4.11, 19.374], [1.502, 1.783, 16.741], [2.409, 6.836, 24.6], [0.659, 9.329, 22.834], [0.662, 6.808, 22.643], [2.84, 7.138, 15.797], [0.659, 4.079, 22.832], [5.909, 2.963, 23.125], [7.66, 0.295, 24.223], [2.406, 4.394, 24.651], [7.657, 6.809, 22.644], [1.675, 3.515, 15.602], [4.158, 1.558, 22.641], [7.659, 5.546, 24.223], [0.661, 1.557, 22.639], [9.409, 2.962, 23.124], [8.64, 9.417, 14.187], [5.91, 4.39, 24.654], [5.859, 6.303, 19.271], [4.158, 5.546, 24.226], [7.66, 1.558, 22.64], [7.056, 6.728, 17.641], [0.66, 5.545, 24.222], [9.409, 6.833, 24.598], [0.618, 7.29, 20.478], [4.159, 4.08, 22.837], [0.863, 5.461, 19.76], [9.409, 8.212, 23.129], [3.244, 7.621, 18.597], [4.162, 9.332, 22.833], [9.409, 1.582, 24.593], [7.605, 4.084, 19.764], [2.41, 8.212, 23.128], [4.358, 7.132, 20.412], [0.66, 0.296, 24.221], [6.259, 4.73, 17.329], [5.633, 4.165, 19.195], [1.979, 2.919, 20.93], [5.908, 9.64, 24.659], [2.462, 7.984, 20.985], [9.41, 4.392, 24.652], [0.682, 8.6, 19.019], [4.477, 1.126, 20.458], [9.114, 0.22, 20.295], [0.613, 1.418, 20.487], [5.91, 1.58, 24.592], [7.66, 4.08, 22.835], [5.906, 6.831, 24.6], [8.834, 2.065, 18.459], [6.465, 0.331, 20.578], [10.31, 1.159, 16.11], [8.734, 1.651, 14.589], [7.695, 2.89, 16.173], [3.628, 6.681, 17.134], [8.87, 9.824, 11.54], [3.953, 5.16, 20.316], [3.971, 2.686, 19.173], [9.531, 4.295, 18.83], [0.745, 4.51, 14.559], [6.384, 2.096, 18.523], [5.201, 7.754, 14.394], [2.418, 1.032, 12.6], [0.906, 0.641, 18.539], [1.764, 4.895, 13.123], [4.941, 5.434, 14.656], [5.94, 8.186, 21.068], [4.727, 9.663, 15.372], [0.164, 5.886, 15.355], [9.561, 9.903, 17.733], [2.967, 0.254, 17.186], [5.545, 3.725, 15.368], [7.778, 0.424, 16.708], [3.454, 4.998, 17.63]]}, "structure_after_r2SCAN": {"cell_angstrom": [10.5, 10.5, 30.0], "elements": "Si Si O O O Si O Si Si O O Si O O Si O O O O O O Si O O Si Si Si Si O O O Si O O O O Si O Si O O O O O Si O O O Si O O Si O Si O O Si O O O Si O Si O O O O O Si O Si O Hf O Hf O O O O O O O O O Hf Hf Hf Hf O O O O O O O Hf Hf Hf O O O O O Hf Hf O O O O Hf O Hf O O O Hf O Hf Hf O Hf O O Hf O O O O Hf Hf Hf O Hf O O O O O Hf O Hf O O O O O O Ce O V O O O Ce V O Ce Ce O O O O O O Ce O Ce O O", "tags": "1101001110111000010010110100001001100010000000110111110001011111001110111111111111212121212221121122212222212222121221221212122121211121211112221111111111111111111111111", "positions_angstrom": [[8.036, 6.41, 12.224], [5.752, 7.572, 9.637], [6.332, 1.3, 5.341], [2.777, 1.206, 14.901], [5.314, 8.679, 8.549], [4.929, 1.329, 6.195], [4.427, 2.116, 12.555], [7.874, 3.64, 10.693], [4.156, 0.793, 15.76], [9.841, 3.925, 7.068], [6.547, 2.766, 10.98], [9.648, 9.969, 12.921], [0.216, 4.859, 11.048], [1.359, 10.039, 5.588], [8.41, 9.022, 7.535], [3.289, 8.158, 5.768], [5.456, 6.79, 6.564], [7.692, 4.956, 11.608], [3.045, 9.826, 7.781], [9.927, 9.384, 7.106], [4.552, 6.625, 10.148], [8.284, 3.799, 7.53], [8.513, 7.3, 10.956], [5.477, 7.594, 16.704], [10.483, 0.13, 6.233], [1.13, 8.541, 11.569], [7.74, 1.018, 6.116], [6.879, 6.454, 7.259], [4.402, 2.863, 6.275], [0.426, 1.409, 7.103], [1.379, 2.527, 11.524], [3.821, 6.833, 6.547], [3.861, 0.31, 5.505], [10.416, 8.839, 16.22], [4.905, 2.223, 15.959], [8.003, 7.577, 6.93], [0.567, 2.962, 7.494], [3.082, 6.84, 8.025], [0.218, 3.254, 10.661], [7.867, 2.301, 7.102], [8.279, 9.181, 9.127], [9.19, 0.723, 5.362], [6.716, 6.516, 8.878], [3.444, 5.372, 5.921], [4.472, 10.071, 8.554], [1.948, 3.514, 6.92], [6.314, 0.393, 11.991], [4.416, 10.397, 10.171], [2.856, 9.693, 6.15], [7.786, 7.452, 15.653], [9.216, 2.789, 11.101], [3.513, 5.789, 9.234], [6.209, 8.532, 10.843], [7.851, 2.206, 17.394], [8.104, 3.951, 9.122], [0.556, 2.949, 9.112], [3.469, 4.04, 6.87], [0.207, 8.702, 12.966], [7.447, 10.14, 6.897], [1.803, 7.109, 11.717], [6.026, 1.964, 12.299], [4.466, 9.195, 12.678], [1.601, 5.514, 11.585], [2.028, 9.858, 11.574], [3.98, 4.497, 8.375], [5.157, 0.792, 7.728], [2.574, 5.123, 10.355], [0.165, 8.534, 10.263], [5.309, 9.754, 11.426], [7.414, 4.981, 6.834], [9.055, 8.712, 10.445], [9.224, 6.393, 13.296], [8.052, 2.35, 20.32], [10.068, 3.666, 14.226], [7.961, 9.592, 20.412], [8.007, 8.903, 18.535], [1.332, 3.32, 18.461], [10.386, 0.872, 13.208], [4.702, 10.287, 19.42], [9.168, 6.389, 17.929], [6.169, 3.226, 20.913], [6.898, 2.453, 13.609], [2.762, 10.109, 24.558], [2.733, 0.856, 20.5], [2.76, 3.425, 23.032], [2.809, 10.002, 18.947], [6.259, 8.674, 23.038], [9.516, 7.686, 14.815], [4.51, 7.27, 22.552], [9.69, 8.49, 20.922], [9.761, 10.105, 24.563], [8.009, 9.792, 22.745], [2.759, 2.048, 24.505], [9.924, 3.229, 20.835], [6.753, 7.082, 12.973], [4.512, 0.759, 24.13], [2.811, 4.542, 19.305], [1.738, 1.995, 16.764], [2.76, 7.299, 24.508], [1.01, 9.792, 22.742], [1.013, 7.271, 22.551], [3.09, 7.601, 15.727], [1.01, 4.542, 22.74], [6.26, 3.425, 23.032], [8.011, 0.758, 24.131], [2.758, 4.857, 24.559], [8.008, 7.272, 22.552], [1.78, 3.776, 15.718], [4.509, 2.021, 22.548], [8.011, 6.008, 24.131], [1.013, 2.02, 22.547], [9.76, 3.424, 23.032], [8.679, 9.644, 14.159], [6.262, 4.853, 24.562], [6.204, 6.669, 19.259], [4.51, 6.009, 24.133], [8.012, 2.02, 22.548], [7.329, 7.117, 17.608], [1.011, 6.008, 24.13], [9.761, 7.295, 24.505], [0.941, 7.671, 20.403], [4.511, 4.543, 22.744], [1.145, 5.839, 19.665], [9.76, 8.674, 23.036], [3.588, 8.005, 18.531], [4.513, 9.795, 22.741], [9.76, 2.044, 24.501], [7.949, 4.47, 19.688], [2.761, 8.675, 23.035], [4.694, 7.557, 20.352], [1.011, 0.759, 24.128], [6.508, 5.08, 17.286], [5.958, 4.553, 19.194], [2.392, 3.39, 20.903], [6.26, 10.103, 24.566], [2.774, 8.464, 20.86], [9.761, 4.855, 24.56], [1.015, 8.856, 18.848], [4.809, 1.543, 20.38], [9.369, 0.633, 20.146], [1.017, 1.967, 20.318], [6.261, 2.043, 24.5], [8.011, 4.543, 22.742], [6.258, 7.294, 24.507], [9.162, 2.487, 18.343], [6.766, 0.751, 20.569], [10.589, 1.33, 16.066], [8.872, 1.763, 14.62], [7.921, 3.201, 16.096], [3.864, 7.072, 17.05], [8.9, 9.932, 11.502], [4.246, 5.596, 20.237], [4.308, 3.133, 19.083], [9.834, 4.678, 18.751], [0.865, 4.673, 14.581], [6.697, 2.455, 18.49], [5.453, 8.028, 14.369], [2.478, 1.151, 12.631], [1.169, 0.862, 18.483], [1.85, 4.951, 13.106], [5.043, 5.753, 14.703], [6.276, 8.605, 20.981], [5.016, 10.059, 15.263], [0.316, 6.081, 15.346], [9.892, 10.1, 17.667], [3.272, 0.538, 17.166], [5.828, 4.085, 15.372], [8.054, 0.766, 16.681], [3.589, 5.409, 17.516]]}, "run_times": ["melt and quench of 2 cells with the learned potential PET-MAD, 64 runs (169 atoms): 2,076 to 7,426 s each on 4 vCPUs (AMD EPYC, Intel Xeon).", "r²SCAN relaxation, 126 runs (169 atoms): 527 to 4,284 s each on 16 vCPUs (AMD EPYC, Intel Xeon).", "HSE06 single point, 4 runs (169 atoms): 1,064 to 1,341 s each on 16 vCPUs (AMD EPYC, Intel Xeon).", "r²SCAN relaxation, with no result as it passed its time limit: 21,604 s on 16 vCPUs (Intel Xeon)."]}